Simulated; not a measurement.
{"formula": "CsAsBrF3", "space_group": "P-1", "property": "band gap", "method": {"name": "HSE06, without phonons or spin–orbit coupling, but for the values that name the coupling", "program": "dft"}, "notes": ["HSE06's band edges were sought on its k-mesh, at points where the ground state's bands lie at or near their edges, and where its own levels pointed to a narrower gap. So a place that symmetry doesn't fix is usually taken from those bands, and is only rough.", "Coordinates of k are in the reciprocal axes of the conventional cell."], "caution": "The crystal's structure or ground state is in some doubt; see the notes after the results.", "structure": {"cell": {"a": 4.91, "b": 8.19, "c": 8.865, "alpha": 115.59, "beta": 97.34, "gamma": 107.05}, "sites": [["Cs", "2i", -0.0029, 0.3331, 0.1751], ["As", "2i", 0.34, 0.1476, 0.7111], ["Br", "2i", 0.5041, 0.7897, 0.5861], ["F", "2i", 0.2709, 0.7411, 0.1972], ["F", "2i", 0.3023, 0.1305, 0.9034], ["F", "2i", 0.328, 0.3852, 0.8056]], "relaxed_in": "r²SCAN", "starting_structure": "a calculated one from the Open Quantum Materials Database"}, "values": {"band_gap_eV": 5.29, "gap_type": "indirect, but nearly direct", "valence_top_at": "near k = (−0.19, 0.28, 0.4)", "conduction_bottom_at": "zone-boundary point k = (0, 0.5, −0.5)", "least_direct_gap_eV": 5.32, "least_direct_gap_at": "zone-boundary point k = (0, 0.5, −0.5)", "band_gap_with_spin_orbit_eV": 5.23}, "ground_state": {"method": "r²SCAN", "program": "dft", "energy_above_hull_meV_per_atom": 0, "band_gap_eV": 4.58, "magnetic_order": "none"}, "notes_on_the_results": {"notes": ["The gap with spin–orbit coupling is HSE06's, less the 0.06 eV that the coupling takes from the gap in r²SCAN on this structure.", "The remaining notes are on the crystal's structure and ground state.", "Started from a learned potential's guess instead, DFT relaxes the crystal into another form, with space group C2/m and 23.91 Å³ per atom, which is 5 meV per atom lower."], "on_the_method": {"known_error": "In our tests on ten ionic halides to which it gave 4 to 6 eV, HSE06 was 1.1 to 2.6 eV narrower than the measured band gap."}}, "run_times": {"this_property": ["HSE06 single point with band energies (12 atoms, 24 k-points, bands at 8 k-points): 20 s on 16 vCPUs (AMD EPYC).", "r²SCAN+SOC single point with band energies (12 atoms, 45 k-points, with a search for the band edges over many further k-points): 14 s on 16 vCPUs (AMD EPYC).", "Together these used 9.1 vCPU-minutes.", "Of these, the runs added for a study of the band edges with spin–orbit coupling (methods run: r²SCAN+SOC) used 3.7 vCPU-minutes.", "A calculation may also rest on runs that weren't added for it."]}}